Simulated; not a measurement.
{"formula": "FeCuSb6", "space_group": "C2/m", "property": "magnetic ground state among collinear orders", "method": {"name": "r²SCAN", "program": "dft", "known_error": "On metals of V to Ni other than oxides and halides in our tests, it told rightly whether a magnet has a net moment or is an antiferromagnet in 82 of 96, made strong magnets' net moments 14% too large on average, and gave moments to 13 of 22 that have no magnetic order. Its competing phases and elements may have used any of our builds. Put on one zero, their energies agreed within 0.13 meV per atom in nine of ten, but about one magnetic run in fifty ended in another state."}, "notes": ["The moments are spins alone, and a site's is that within a sphere whose radius is about 0.4 of its atom's shortest bond.", "The values with spin–orbit coupling rest on a further run, with no atom moved and the spins started along c. All the others leave it out.", "The polarisation is averaged over about 0.1 eV.", "Moments that are too large can reverse the polarisation's sign, as they do in iron.", "r²SCAN puts the magnetic metals Cr, Fe and Co too low in energy beside many of their compounds, so one that has been made can seem unstable, most of all where that element is among its competing phases.", "In our tests r²SCAN made most magnetic metals' net moments too large, a few by over half. A weak moment can be several times too large, and even a large one may not be real."], "caution": "Some of these results are doubtful; see the notes after them.", "values": {"magnetic_order": "ferromagnetic", "kind_of_order_is_decided_in_this_method": false, "net_moment_μB_per_formula_unit": 0.56, "magnetisation_T": 0.033, "site_moments_μB": {"Fe": 0.7}, "spin_polarisation_at_fermi_level_percent": 18, "with_spin_orbit": {"sizes_of_spin_moments_μB": {"Fe": 0.63}, "net_spin_moment_μB_per_formula_unit": 0.49}, "without_it_on_the_same_k_points": {"sizes_of_spin_moments_μB": {"Fe": 0.64}, "net_spin_moment_μB_per_formula_unit": 0.5}, "list_of_orders": [{"order": "spins opposed in all of the Fe–Fe pairs at 4.59 Å, none at 6.51 Å and none at 6.57 Å", "energy_meV_per_magnetic_atom": -1.0}, {"order": "parallel spins", "energy_meV_per_magnetic_atom": 0}, {"order": "spins opposed in half of the Fe–Fe pairs at 4.59 Å, half at 6.51 Å and half at 6.57 Å", "energy_meV_per_magnetic_atom": 6.7}, {"order": "spins opposed in all of the Fe–Fe pairs at 4.59 Å, none at 6.51 Å and all at 6.57 Å", "energy_meV_per_magnetic_atom": 8.2}]}, "structure": {"cell": {"a": 13.024, "b": 9.187, "c": 9.226, "beta": 134.62}, "sites": [["Fe", "4e", 0.25, 0.25, 0], ["Cu", "4f", 0.25, 0.25, 0.5], ["Sb", "4i", 0.1519, 0, 0.3082], ["Sb", "4i", 0.1721, 0, 0.0146], ["Sb", "8j", 0.0088, 0.3423, 0.8476], ["Sb", "8j", 0.1562, 0.1622, 0.6652]], "relaxed_in": "r²SCAN", "starting_structure": "a calculated one from the Alexandria database"}, "ground_state": {"method": "r²SCAN", "program": "dft", "energy_above_hull_meV_per_atom": 64}, "notes_on_the_results": {"notes": ["By their coarse meshes of k-points, the list's energies can be several meV off.", "The magnetic order is undecided, since the lowest states are too close to rank with confidence. One of them has opposed spins and no net moment, and the values are for another.", "No state is clearly lower than this one, of those found from 16 collinear starts. The list's distances and energies, per Fe, are from rougher runs with fewer k-points, on the structure relaxed from parallel spins. With the two compared states relaxed and with the full k-points, the best other state lies 0.1 meV per Fe lower. That is so slight that parallel spins are shown by convention. The list leaves out further states, from +8.7 up."]}}